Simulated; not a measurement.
{"formula": "In2BP3O12", "space_group": "P6_3/m", "property": "Seebeck coefficient against doping and temperature", "of": {"carriers": "electrons"}, "method": {"name": "Boltzmann equation at a constant relaxation time, on r²SCAN's bands with spin–orbit coupling", "program": "The DFT code and BoltzTraP2 26.3.1", "known_error": "In our only tests with gaps over 1 eV in r²SCAN, on three oxides and TiCoSb, whose gaps reach 2.2 eV, it fell short of all 14 measured coefficients, typically by a third."}, "notes": ["BoltzTraP2 interpolated the bands from 33 k-points that symmetry leaves distinct, and misses further points near the edges by about 2 meV.", "Each mass is that of one parabolic band with as many electrons and the same conductivity or Seebeck coefficient.", "The values without an axis are for grains of all orientations side by side.", "While one sign of carrier conducts, the coefficient depends on how the relaxation time changes with energy, and not on its length. The second set of values has scattering in proportion to the density of states, which in doped crystals missed measurements by more, nearly always falling short, and sometimes had the wrong sign.", "The highest power factor is sought among the dopings of 10¹⁷ to 10²¹ per cm³ that give the coefficient the carriers' own sign, and leave the Fermi level within 0.5 eV of the gap.", "Doping only moves the Fermi level in the static crystal's bands, which is crude at 10²¹ per cm³. Phonon drag and polarons are left out, and whether the crystal can be so doped or so heated isn't calculated.", "The remaining notes are on the crystal's structure and ground state.", "The gap in r²SCAN is typically 20 to 30% too narrow, by our tests."], "caution": "Some of these results are doubtful; see the notes after them.", "structure": {"cell": {"a": 8.205, "c": 7.8}, "sites": [["In", "4f", "1/3", "2/3", 0.0447], ["B", "2a", 0, 0, 0.25], ["P", "6h", 0.3501, 0.0417, 0.25], ["O", "6h", 0.0612, 0.1878, 0.25], ["O", "6h", 0.1244, 0.5131, 0.25], ["O", "12i", 0.1542, 0.735, 0.5866]], "relaxed_in": "r²SCAN", "starting_structure": "a measured one from the Crystallography Open Database"}, "values": {"net_doping_per_cm3": [1e+18, 1e+19, 1e+20, 1e+21], "seebeck_coefficient_microvolt_per_K": {"300 K": [-420, -228, -76, null], "600 K": [-510, -314, -137, null], "900 K": [-564, -367, -181, null]}, "seebeck_coefficient_with_scattering_by_density_of_states_microvolt_per_K": {"300 K": [-370, -183, -48, null], "600 K": [-460, -265, -95, null], "900 K": [-511, -314, -132, null]}, "seebeck_coefficient_by_axis_microvolt_per_K": {"a": {"300 K": [-419, -228, -76, null], "600 K": [-510, -314, -136, null], "900 K": [-562, -365, -178, null]}, "c": {"300 K": [-421, -229, -77, null], "600 K": [-512, -316, -139, null], "900 K": [-567, -370, -185, null]}}, "conductivity_over_relaxation_time_1e18_per_ohm_m_s": {"300 K": [0.049, 0.49, 4.6, null], "600 K": [0.047, 0.47, 4.5, null], "900 K": [0.045, 0.45, 4.3, null]}, "conductivity_over_relaxation_time_by_axis_1e18_per_ohm_m_s": {"a": {"300 K": [0.045, 0.45, 4.3, null], "600 K": [0.043, 0.43, 4.1, null], "900 K": [0.041, 0.41, 3.9, null]}, "c": {"300 K": [0.057, 0.56, 5.4, null], "600 K": [0.055, 0.55, 5.3, null], "900 K": [0.053, 0.53, 5.1, null]}}, "fermi_level_above_the_conduction_band_bottom_eV": {"300 K": [-0.06, 0.01, 0.13, null], "600 K": [-0.18, -0.05, 0.11, null], "900 K": [-0.32, -0.13, 0.08, null]}, "conductivity_mass_in_electron_masses": {"300 K": [0.58, 0.58, 0.61, null], "600 K": [0.6, 0.6, 0.63, null], "900 K": [0.63, 0.63, 0.65, null]}, "seebeck_mass_in_electron_masses": {"300 K": [0.56, 0.57, 0.57, null], "600 K": [0.57, 0.57, 0.58, null], "900 K": [0.58, 0.58, 0.58, null]}, "highest_power_factor_over_relaxation_time_1e10_W_per_m_K2_s": {"300 K": 3.1, "600 K": 8.4, "900 K": 15}, "doping_at_that_power_factor_per_cm3": {"300 K": 4e+19, "600 K": 1e+20, "900 K": 2e+20}, "seebeck_coefficient_at_that_power_factor_microvolt_per_K": {"300 K": -130, "600 K": -134, "900 K": -141}, "gap_of_these_bands_eV": 4.86}, "ground_state": {"method": "r²SCAN", "program": "dft", "energy_above_hull_meV_per_atom": 11, "magnetic_order": "none"}, "notes_on_the_results": {"notes": ["The bands have a gap of 4.86 eV, against a gap of 4.86 eV without spin–orbit coupling.", "Within 0.3 eV of their bottom, the conduction bands have minima at Γ (one valley).", "A null Seebeck coefficient at one doping is where the Fermi level would lie over 0.5 eV beyond the gap, which wasn't calculated."]}, "run_times": {"this_property": ["r²SCAN+SOC single point with band energies, 3 runs (36 atoms, 3×3×3 k-mesh): from 14 s (bands at 3 k-points) to 38 s (bands at 35 k-points) on 16 vCPUs (AMD EPYC), summing to 76 s.", "BoltzTraP2, band interpolation and Boltzmann transport (36 atoms, 20 bands, 33 irreducible k-points): 6 s on 4 vCPUs (AMD EPYC).", "BoltzTraP2, band interpolation and search for valleys (36 atoms, 20 bands, 33 irreducible k-points): 3 s on 4 vCPUs (AMD EPYC).", "Together these used 21 vCPU-minutes."]}}